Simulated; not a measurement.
{"formula": "Cu5Si2S7", "space_group": "Cc", "property": "band gap", "method": {"name": "HSE06, without phonons or spin–orbit coupling", "program": "dft", "known_error": "In our tests HSE06 closed several narrow gaps, of up to 0.3 eV, and an optical one of 0.75 eV. A zero can also be false where the real crystal has a lower symmetry."}, "notes": ["The calculation keeps the crystal's symmetry, so it could miss a gap that needs orbitals or charges to order, or atoms to pair.", "The remaining notes are on the crystal's structure and ground state.", "A real form can lie above another if it is made at high pressure or temperature. DFT can also misrank two forms, as r²SCAN puts rutile above anatase, and hcp Co above bcc."], "caution": "The crystal's structure or ground state is in some doubt; see the notes after the results.", "structure": {"cell": {"a": 16.249, "b": 6.304, "c": 9.544, "beta": 92.19}, "sites": [["Cu", "4a", 0, 0.1464, 0], ["Cu", "4a", 0.0682, 0.3261, 0.3533], ["Cu", "4a", 0.2147, 0.3355, 0.0727], ["Cu", "4a", 0.2846, 0.1762, 0.4361], ["Cu", "4a", 0.4292, 0.1718, 0.1474], ["Si", "4a", 0.1395, 0.1713, 0.7077], ["Si", "4a", 0.3554, 0.3356, 0.7755], ["S", "4a", 0.0391, 0.3266, 0.802], ["S", "4a", 0.1076, 0.1491, 0.1593], ["S", "4a", 0.171, 0.3302, 0.5215], ["S", "4a", 0.2475, 0.1695, 0.8631], ["S", "4a", 0.3195, 0.3443, 0.2348], ["S", "4a", 0.3915, 0.1692, 0.5934], ["S", "4a", 0.4516, 0.3204, 0.9339]], "relaxed_in": "r²SCAN", "starting_structure": "a measured one from the Crystallography Open Database"}, "values": {"band_gap_eV": 0.0}, "ground_state": {"method": "r²SCAN", "program": "dft", "energy_above_hull_meV_per_atom": 8, "band_gap_eV": 0.0, "magnetic_order": "none"}, "notes_on_the_results": {"notes": ["The remaining notes are on the crystal's structure and ground state.", "The crystal lies 8 meV per atom above another structure of this formula, one built by analogy with a form of Cu₅Sn₂S₇, in space group C2.", "The ground state's Fermi level lies about 0.2 eV below a gap of about 2.1 eV, with 2 holes between them for every 28 atoms."]}, "run_times": {"this_property": ["HSE06 single point with band energies (28 atoms, 36 k-points, bands at 9 k-points): 7.6 min on 32 vCPUs (AMD EPYC).", "HSE06 single point (28 atoms, 36 k-points): 4.0 min on 32 vCPUs (AMD EPYC).", "Together these used 6.2 vCPU-hours."]}}